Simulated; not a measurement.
{"formula": "BaSi7N10", "space_group": "Pc", "property": "band gap", "method": {"name": "HSE06, without phonons or spin–orbit coupling, but for the values that name the coupling", "program": "dft"}, "notes": ["Coordinates of k are in the reciprocal axes of the conventional cell."], "structure": {"cell": {"a": 6.872, "b": 6.718, "c": 9.626, "beta": 106.22}, "sites": [["Ba", "2a", 0.0003, 0.0946, 0.0009], ["Si", "2a", 0.1103, 0.3759, 0.3648], ["Si", "2a", 0.2932, 0.3654, 0.6798], ["Si", "2a", 0.4202, 0.0269, 0.3442], ["Si", "2a", 0.476, 0.3713, 0.9851], ["Si", "2a", 0.603, 0.0276, 0.6563], ["Si", "2a", 0.6635, 0.3814, 0.2888], ["Si", "2a", 0.8508, 0.3939, 0.5996], ["N", "2a", 0.0718, 0.3884, 0.5407], ["N", "2a", 0.2154, 0.159, 0.3417], ["N", "2a", 0.2559, 0.4156, 0.8487], ["N", "2a", 0.3914, 0.1325, 0.6964], ["N", "2a", 0.4615, 0.4628, 0.1487], ["N", "2a", 0.5138, 0.1171, 0.0003], ["N", "2a", 0.6379, 0.1307, 0.3071], ["N", "2a", 0.6744, 0.4997, 0.9486], ["N", "2a", 0.801, 0.1677, 0.6546], ["N", "2a", 0.881, 0.4223, 0.2352]], "relaxed_in": "r²SCAN", "starting_structure": "a calculated one from the Materials Project"}, "values": {"band_gap_eV": 5.27, "gap_type": "indirect", "valence_top_at": "zone-boundary point k = (0.5, 0.5, 0)", "conduction_bottom_at": "Γ", "least_direct_gap_eV": 5.5, "least_direct_gap_at": "Γ", "band_gap_with_spin_orbit_eV": 5.28}, "ground_state": {"method": "r²SCAN", "program": "dft", "energy_above_hull_meV_per_atom": 0, "band_gap_eV": 4.48, "magnetic_order": "none"}, "notes_on_the_results": {"notes": ["The gap with spin–orbit coupling is HSE06's, plus the 0.01 eV that the coupling adds to the gap in r²SCAN on this structure."], "on_the_method": {"known_error": "In our tests on crystals other than halides to which it gave 4 to 6 eV, HSE06 missed 14 measured band gaps by 0.4 eV on average, nearly always too narrow, and 28 edges of absorption by as much, either way."}}, "run_times": {"this_property": ["HSE06 single point with band energies (36 atoms, 12 k-points, bands at 1 k-point): 85 s on 16 vCPUs (AMD EPYC).", "r²SCAN+SOC single point with band energies (36 atoms, 24 k-points, with a search for the band edges over many further k-points): 19 min on 16 vCPUs (AMD EPYC).", "Together these used 5.4 vCPU-hours.", "Of these, the runs added for a study of the band edges with spin–orbit coupling (methods run: r²SCAN+SOC) used 5.0 vCPU-hours.", "A calculation may also rest on runs that weren't added for it."]}}